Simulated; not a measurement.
{"formula": "Sc6CrS8", "space_group": "I4/mmm", "property": "orbital make-up of the electronic states", "method": {"name": "r²SCAN, with Löwdin's projections of the states", "program": "our DFT code", "known_error": "In our tests on 61 crystals, our DFT code and VASP agreed within 0.05 eV on a centre and 1 point on a share nine times in ten, but another choice of orbitals often changes a share by 10 to 60% of itself, and typically moves a centre by 0.1 eV, or by 0.3 for an early metal's d and 0.7 for a metal's p."}, "notes": ["Our DFT code projects the states on free atoms' orbitals, made orthogonal by Löwdin's method, and our own script averages over energy, so counts and shares are approximate.", "A shell's centre is the mean energy of the middle 80% of its filled states, over all its element's atoms, and its marks are the means around their 10% and 90% points. Its count includes its share of the bonds, so a formally empty shell has one too.", "Energies are from the Fermi level, and states are counted down to −17 eV. A shell may have gaps between its marks, so its centre is a mean and needn't be a level. Weight in a distant band can pull a mark far out, and the centre too.", "Densities of states are of both spins, and are converged to about 5%, except beside narrow peaks and in dips. Those at the Fermi level are averaged over about 0.1 eV, so beside a steep edge they take in its tail.", "The rest of the states lies in shells that aren't named, such as most elements' outer s, or in no orbital, as between the atoms. Most metals' empty p shells aren't projected on, so their neighbours' counts and shares take in part of that weight.", "The d shell of Sc is wide enough to take in part of the neighbours' states, so its weight in the filled states and at the Fermi level can be too high.", "The remaining notes are on the crystal's structure and ground state.", "Without a U, r²SCAN can turn an insulating sulfide or selenide with moments into a metal, as r²SCAN did GaV₄S₈ in our tests, though most such metals had no gap in HSE06 either.", "r²SCAN can give a metal moments that are too large, or that the real one lacks, and can choose the wrong order.", "r²SCAN puts the magnetic metals Cr, Fe and Co too low in energy beside many of their compounds, so this crystal's energy above the hull may be too high."], "structure": {"cell": {"a": 7.304, "c": 10.435}, "sites": [["Sc", "4c", 0, 0.5, 0], ["Sc", "8f", 0.25, 0.25, 0.25], ["Cr", "2a", 0, 0, 0], ["S", "4d", 0, 0.5, 0.25], ["S", "4e", 0, 0, 0.2592], ["S", "8h", 0.2401, 0.2401, 0]], "relaxed_in": "r²SCAN", "starting_structure": "a calculated one from the Alexandria database"}, "values": {"filled_shells": {"Sc 3d": {"electrons_per_atom": 1.9, "centre_eV": null, "lower_mark_eV": null, "upper_mark_eV": -0.3}, "Cr 3d": {"electrons_per_atom": 4.8, "centre_eV": -2.7, "lower_mark_eV": -5.6, "upper_mark_eV": -0.7}, "S 3p": {"electrons_per_atom": 4.8, "centre_eV": -5.06, "lower_mark_eV": -6.6, "upper_mark_eV": -3.5}}, "states_at_the_fermi_level_per_eV_per_atom": 0.33, "mean_states_per_eV_per_atom_in_ranges_from_the_fermi_level": {"−1.5 to 0 eV": 0.22, "−0.3 to 0 eV": 0.28, "0 to 0.3 eV": 0.35, "0 to 1.5 eV": 0.85}, "shares_at_the_fermi_level_percent": {"Sc 3d": 82, "S 3p": 8, "Cr 3d": 3, "the rest": 7}, "states_at_the_fermi_level_per_eV_per_atom_of_its_element": {"Sc 3d": 0.67, "Cr 3d": 0.12, "S 3p": 0.05}}, "ground_state": {"method": "r²SCAN", "program": "our DFT code", "energy_above_hull_meV_per_atom": 68, "magnetic_order": "ferromagnetic", "kind_of_order_is_decided_in_this_method": false}, "notes_on_the_results": {"notes": ["Part of Sc 3d lies far down, among the s bands, which pull its lower mark down to −10.3 eV, and can pull its centre too, which comes out at −3.95 eV, so neither is given as a value.", "Within 1.5 eV of the Fermi level the density of states, per eV and atom and averaged over about 0.1 eV, is highest (1.57) at the upper end of that range. Within 1.5 eV of the Fermi level it is lowest (0.018) at the lower end of that range.", "The remaining notes are on the crystal's structure and ground state.", "The crystal's relaxation began in space group Fm-3m with 15 atoms in the primitive cell, and didn't keep that symmetry."]}, "run_times": {"this_property": ["Our DFT code, r²SCAN single point with density of states (15 atoms, 7×7×7 k-mesh, 13×13×13 k-mesh for the density of states, spin-polarised): 97 s on 16 vCPUs (AMD EPYC)."]}}